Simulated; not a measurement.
{"formula": "Tl2TeCl6", "space_group": "Fm-3m", "property": "refractive index and optical absorption", "method": {"name": "r²SCAN+rVV10 by independent particles, moved to HSE06's gap, without excitons, local fields, phonons or spin–orbit coupling", "program": "dft", "known_error": "In our tests on 54 crystals with direct gaps over 1.2 eV, it missed the refractive index measured below the gap by 3% on average, while Abbe numbers were about a quarter too high, and absorption near the edge was often only half the measured."}, "notes": ["The onsets share the error of HSE06's gap. In our tests on 150 semiconductors to which it gave 1 to 4 eV, HSE06 missed the measured gap by 0.3 eV on average, and was up to about 1 eV too narrow in ionic ones.", "In our tests on five halides of Tl or Pb, HSE06's gap with the coupling was 0.4 to 1.0 eV narrower than the measured one.", "The remaining notes are on the crystal's structure and ground state.", "Without spin–orbit coupling, the gap in r²SCAN+rVV10 of a halide of Tl or Pb is typically about 10% too narrow."], "caution": "Some of these results are doubtful; see the notes after them.", "values": {"refractive_index_at_long_wavelengths": 2.22, "electronic_permittivity": 4.91, "refractive_index_at_589_nm": 2.34, "abbe_number": 12, "onset_of_direct_absorption_at_1_per_μm_eV": 3.36, "onset_above_band_gap_eV": 0.26, "onset_of_direct_absorption_at_10_per_μm_eV": 3.47, "direct_absorption_at_589_nm_per_μm": 0, "efficiency_of_an_ideal_solar_cell_0.5_μm_thick_by_direct_absorption_percent": 1.8}, "structure": {"cell": {"a": 10.003}, "sites": [["Tl", "8c", 0.25, 0.25, 0.25], ["Te", "4a", 0, 0, 0], ["Cl", "24e", 0.2537, 0, 0]], "relaxed_in": "r²SCAN+rVV10", "starting_structure": "a measured one from the Crystallography Open Database"}, "ground_state": {"method": "r²SCAN+rVV10", "program": "dft", "energy_above_hull_meV_per_atom": 0, "magnetic_order": "none"}, "notes_on_the_results": {"notes": ["Every transition is moved up by 0.52 eV, which makes the least direct gap 3.36 eV, as in HSE06. The band gap in HSE06 is 3.10 eV, and without phonons nothing is absorbed between the two.", "The transition across r²SCAN+rVV10's least direct gap, at L, is allowed: its Kane energy 2|p|²/m is 1.49 eV, as a mean over polarisations.", "Up to 10 eV, the mean ε₂, smoothed, has peaks of 3.9 at 3.8 eV, 6.2 at 4.3 eV, 10 at 6.4 eV and 0.96 at 9.4 eV.", "Sunlight (AM1.5G) offers 1.4 mA/cm² above the band gap of 3.10 eV, of which a film 500 nm thick on a mirror, with no reflection at its front, absorbs 0.7 by direct transitions. With only the radiative loss of a perfect absorber with that gap, a film's efficiency would be 1.8%.", "Spin–orbit coupling, which is left out, narrows the least direct gap by 0.11 eV, and may move the onsets by as much."]}, "run_times": {"this_property": ["HSE06 single point (9 atoms, 4×4×4 k-mesh): 11 s on 16 vCPUs (AMD EPYC).", "r²SCAN+rVV10 single point with independent-particle optics, 2 runs (9 atoms, 4×4×4 k-mesh): 10 s (1 k-point for the optics, 20 empty bands) and 57 s (45 empty bands) on 4 vCPUs (AMD EPYC).", "Together these used 7.4 vCPU-minutes."]}}